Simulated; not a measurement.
{"title": "A matched pair for the selective deposition of Ru: RuCp₂, with no inhibitor, on Ru(0001) and on TiO₂", "precursor": "RuCp₂ [bis(cyclopentadienyl)ruthenium]", "co-reactant": "H₂ [hydrogen]", "series": ["Selective deposition: each precursor, with no inhibitor, on two surfaces. The first is bare Ru(0001), and the second is amorphous TiO₂ with 4.1 OH per nm²", "Selective deposition: RuCp₂ [bis(cyclopentadienyl)ruthenium], with no inhibitor, on two surfaces. The first is bare Ru(0001), and the second is each member in turn"], "method": "Plane-wave PAW DFT, on periodic slabs. Learned potentials quenched any glass and proposed the poses and paths, and r²SCAN+rVV10 refined the lowest, so it gives the structures, bond lengths and charges. The other functionals' energies are single points on those structures, with hybrids only where the slab has a gap. A lower pose or path may exist, and only a few sorts of first reaction were searched.", "known_errors": "Such calculations failed our test of whether they predict a measured selectivity. A kinetic rule, which we fixed beforehand, turned their energies into a call of growth on one surface, on the other, or with no selectivity. It was right for 22 of 50 published cases (44%), where always saying “no selectivity” is right for 25. Of the 25 selective cases it got 6 and had 3 backwards, and it called 9 of the other 25 selective. Where all the functionals agreed it was right for 19 of 38. On 24 further cases it got 11, as does that same guess. This tests the slabs, the energies and that rule together, and says nothing of any one energy's accuracy. The simpler comparisons of rates that are given here weren't tested themselves, and neither they nor the methods' agreement should be read as a forecast of whether or where a film grows. Each surface is one small, ideal patch, which is taken to stay as it is. A rate is that of the most reactive site that was found, however scarce, so a face with few such sites can seem as reactive as one with many. Steps, grain boundaries, dirt, later reactions, the precursor's decomposition in the gas and the growth of nuclei are left out, so a ratio of first steps' rates isn't a film's selectivity. This method's transition states missed our check against measurements: r²SCAN+rVV10 put 18 of 19, mostly of small molecules on silicon and metals, lower against the gas than experiments do, and was off by 0.38 eV on average (76% of their mean size, or 3.7 decades in a rate at 250 °C), and rev-vdW-DF2 by 0.30 eV (59%). A second check judged r²SCAN+rVV10's mean errors by pass marks that we fixed beforehand. Its measurements are mostly of small molecules, and its desorptions mostly of weakly bound ones, near 200 K. The 55 free-energy barriers to desorption from metals were 22% off, mostly too high, which passes, but is no better than guessing one value for all (rev-vdW-DF2 was 30% off, mostly too low, and misses). Without Au and Ag r²SCAN+rVV10's error is 32%, which would miss. The 31 on bare oxides and graphite were 18% off, which passes (rev-vdW-DF2 was 29% off, and misses). The 20 prefactors of desorption were 1.5 decades off, mostly too high, which only just passes, but is no better than guessing one value for all. The 16 free-energy barriers to a first reaction on metals were 26% off, mostly too low, which misses (rev-vdW-DF2 was 26% off, mostly too low, and misses). The 14 free-energy barriers to a layer's decomposition on metals were 51% off, mostly too high, which misses, and is no better than guessing one value for all (rev-vdW-DF2 was 50% off, and misses). The worst was four times too high, in a perfect layer that left its fragments no free site, and 3 more layers gave no value. The 10 chances that a precursor reacts at a collision were 4.2 decades off, too high in 8, which misses, and is no better than guessing one value for all (rev-vdW-DF2 was 4.0 decades off, too high in 8, and misses). About half of those references are our estimates from the dose that saturates a face, whereas the calculation is for its best site. The 12 chances that H₂ or CH₄ reacts at a collision with a metal were 1.6 decades off, too high in 12, which passes (rev-vdW-DF2 was 1.0 decades off, too high in 10, and passes). The 43 full layers' densities were 27% off, which misses. On metals the outcome was right for 42 of 43 molecules that react on heating, and 18 of 27 that leave whole, which misses. Another 5 of its slowest cases hadn't ended. No rate was checked for a precursor of Mo, Ru or Hf, on a native oxide, or for any precursor on a layer.", "definitions": "Energies are electronic ones, in eV, with no zero-point term. A binding energy, a top and a reaction energy count from the surface and the molecule apart, and are negative where they lie lower. A reaction's top is its highest saddle, or what stands in for one, and its products may lie higher still. Its barrier is that top above the whole molecule's bound state, as it's given. No barrier was searched between that state and the gas or a path's start, so the desorption barrier is taken as the binding's size. A reaction's values are those of the site where its path was followed, and its product may lie lower at another. A table of the fastest reaction's rates takes each method's own fastest at each temperature. A star marks what is bound to the surface, and ·H a molecule or ligand that has taken up a hydrogen.", "rates": {"about": "Rates are by transition-state theory, from each named method's energies on r²SCAN+rVV10's structures, with a value for each temperature. The spread is the range of the methods' logarithms. rev-vdW-DF2 and optB88-vdW are close kin, so their agreement shows little. Gases are ideal, with their translation, rigid rotation, symmetry number and spin. Calculated vibrations are r²SCAN+rVV10's harmonic ones, of the whole molecule and of the surface's light atoms that it engages. A small imaginary one counts as real, and any under 50 cm⁻¹ is raised to that. Estimated vibrations come from a rule of ours, which turns a gas's rigid motions into soft vibrations and is fitted to calculated ones, so their prefactors are only typical ones. On 919 calculated states, most of them outside that fit, it misses the free energy's thermal part by 12% on average (about 13-fold in a rate at 280 °C), and by far more with bulky ligands, so it's shifted to match a like calculated state where there is one. Where H₂ meets a precursor's fragment, the estimate for a top or an added product is instead the median of the like calculated ones, which misses those by 7% on average. Every site is taken to cover 0.2 nm², to match the calculated one, to ignore its neighbours and to trap each molecule that strikes it while it's empty. Desorption follows from that by detailed balance. “At once” marks a constant over kT/h, about 10¹³ s⁻¹, where this theory fails and no spread is given. A reaction's rate is how fast an unreacted site is converted for good, if that were its only reaction. A product can fall back until its by-product leaves, or until a further step uses it up, which is assumed to take a second. Only the time that a site spends unreacted is counted, so a rate can exceed that step's. An H atom that splits off an arriving molecule on a metal is assumed not to return. The rate includes the wait for a molecule, so it can't exceed the collisions, and methods that all reach that limit may still differ on the barrier. Tunnelling, other conformers and a weakly bound molecule's free gliding are left out, so the spread isn't the whole error. These are single steps on an ideal face, and not rates of growth.", "celsius": [150, 250, 350], "pressures_Pa": {"precursor": 10, "co-reactant": 100}}, "surfaces": {"Ru(0001)": {"is": "bare Ru(0001)", "work_function_eV": {"r²SCAN+rVV10": 5.15}}, "TiO₂": {"is": "amorphous TiO₂ with 4.1 OH per nm²", "note": "This is one patch of 1.5 nm² of one glass, whose sites differ from each other and from other patches'. It has a hollow about 5 Å deep. In r²SCAN+rVV10 its three water molecules gain 1.35, 1.05 and 0.44 eV in turn, so the last is too weakly bound to stay even in moist air, and the second would probably desorb in a hot, dry reactor.", "slab's_band_edges_from_the_vacuum_eV": {"r²SCAN+rVV10": {"highest_filled": -7.81, "lowest_empty": -4.6}, "HSE06-D3(BJ)": {"highest_filled": -8.55, "lowest_empty": -4.15}}}}, "precursor_on_the_clean_surfaces": {"Ru(0001)": {"cell": "1.01 nm², 64 atoms before the gas, 3×3 k-points and 510 eV", "doubts": ["Some of these results are doubtful; see the notes after them."], "whole_molecule": {"shortest_distances_Å": {"its Ru to the face's Ru": 2.47, "its C to the face's Ru": 2.13}, "its_most_stretched_bond": "Ru–C, by 111%", "bader_charge_of_the_bound_molecule_e": -0.47, "binding_energy_eV": {"r²SCAN+rVV10": -2.71, "rev-vdW-DF2": -2.33, "optB88-vdW": -2.21, "spread": "0.50 eV (18%)"}, "vibrations": "calculated"}, "fastest_reaction_by_r²SCAN+rVV10_at_250_C": {"equation": "RuCp₂ → C₁₀H₉Ru* + H*, by C–H scission", "doubts": ["Some of these results are doubtful; see the notes after them."], "sort": "scission of one of its C–H bonds", "lengths_at_its_top_Å": {"C–H, parting": 1.55}, "bader_charge_of_the_gas's_atoms_at_its_end_e": -0.76, "vibrations": "calculated", "log10_prefactor_per_second_at_250_C": 12.5, "notes_on_the_results": {"doubts": ["By r²SCAN+rVV10 at 250 °C its H could return within a second, so its rate holds only if that H is carried off."]}}, "log10_rate_of_the_fastest_reaction_per_site_per_second": {"r²SCAN+rVV10": [4.2, 4.2, 4.1], "rev-vdW-DF2": [4.2, 4.2, 4.1], "optB88-vdW": [4.2, 4.2, 4.1], "spread": [0.0, 0.0, 0.0]}, "notes_on_the_results": {"doubts": ["The bound molecule comes within 2.9 Å of its periodic image, so its energy includes that contact.", "The bound molecule has a bond far longer than in the gas (Ru–C, by 111%), so it's only loosely called whole. Its binding, and the barriers that count from it, are those of a molecule that has already opened or partly come apart."]}}}, "co_reactant_on_the_clean_surface": {"Ru(0001)": {"cell": "1.01 nm², 64 atoms before the gas, 3×3 k-points and 510 eV", "doubts": ["Some of these results are doubtful; see the notes after them."], "whole_molecule": {"shortest_distances_Å": {"its H to the face's Ru": 1.7}, "its_most_stretched_bond": "H–H, by 28%", "bader_charge_of_the_bound_molecule_e": -0.07, "binding_energy_eV": {"r²SCAN+rVV10": -0.68, "rev-vdW-DF2": -0.51, "optB88-vdW": -0.43, "spread": "0.25 eV (37%)"}, "vibrations": "calculated", "desorption": {"log10_prefactor_per_second_at_250_C": 14.7, "log10_rate_constant_per_second": {"r²SCAN+rVV10": [7.1, 8.5, 9.5], "rev-vdW-DF2": [9.1, 10.2, 10.9], "optB88-vdW": [10.1, 11.0, 11.6], "spread": [3.0, 2.5, 2.1]}}}, "fastest_reaction_by_r²SCAN+rVV10_at_250_C": {"equation": "H₂ → H* + H*", "doubts": ["Some of these results are doubtful; see the notes after them."], "sort": "scission of its H–H bond", "lengths_at_its_top_Å": {"H–H, parting": 1.17}, "bader_charge_of_the_gas's_atoms_at_its_end_e": -0.56, "barrier_eV": {"r²SCAN+rVV10": 0.02, "rev-vdW-DF2": 0.03, "optB88-vdW": 0.04, "spread": "0.02 eV"}, "top_eV": {"r²SCAN+rVV10": -0.66, "rev-vdW-DF2": -0.48, "optB88-vdW": -0.38, "spread": "0.28 eV (42%)"}, "reaction_energy_eV": {"r²SCAN+rVV10": -1.38, "rev-vdW-DF2": -1.17, "optB88-vdW": -1.04, "spread": "0.34 eV (25%)"}, "vibrations": "calculated", "notes_on_the_results": {"doubts": ["By r²SCAN+rVV10 at 250 °C its H could return within a second, so its rate holds only if that H is carried off."]}}, "log10_rate_of_the_fastest_reaction_per_site_per_second": {"r²SCAN+rVV10": [6.3, 6.2, 6.2], "rev-vdW-DF2": [6.3, 6.2, 6.2], "optB88-vdW": [6.3, 6.2, 6.2], "spread": [0.0, 0.0, 0.0]}, "notes_on_the_results": {"doubts": ["The bound molecule has a bond far longer than in the gas (H–H, by 28%), so it's only loosely called whole."]}}}, "co_reactant_on_what_the_precursor_leaves_at_250_C": {"TiO₂": {"the_fragment": "It's the product of O–H* + RuCp₂ → O–Ru(C₅H₅)* + CpH. The fragment is taken as given. By r²SCAN+rVV10 at 250 °C and 10 Pa it forms at 10^-6.7 s⁻¹ for each site. An atom that is called the face's may be the fragment's.", "cell": "1.46 nm², 127 atoms before the gas, 1×1 k-points and 540 eV", "doubts": ["Some of these results are doubtful; see the notes after them."], "whole_molecule": {"shortest_distances_Å": {"its H to the face's Ru": 1.72}, "its_most_stretched_bond": "H–H, by 19%", "bader_charge_of_the_bound_molecule_e": -0.04, "binding_energy_eV": {"r²SCAN+rVV10": -0.39, "rev-vdW-DF2": -0.32, "optB88-vdW": -0.31, "HSE06-D3(BJ)": -0.39, "spread": "0.08 eV (21%)"}, "vibrations": "calculated", "desorption": {"log10_prefactor_per_second_at_250_C": 15.4, "log10_rate_constant_per_second": {"r²SCAN+rVV10": [11.9, 12.5, 13.0], "rev-vdW-DF2": [12.6, "at once", "at once"], "optB88-vdW": [12.8, "at once", "at once"], "HSE06-D3(BJ)": [11.9, 12.5, 13.0], "spread": [0.9, null, null]}}}, "fastest_reaction_by_r²SCAN+rVV10_at_250_C": {"equation": "Ru(C₅H₅)* + H₂ → RuH(C₅H₅)* + H*, with that H on an atom that held the fragment", "doubts": ["Some of these results are doubtful; see the notes after them."], "sort": "scission of its H–H bond across the fragment's bond to the face", "lengths_at_its_top_Å": {"H–H, parting": 2.18, "H–O, forming": 1.25, "Ru–H, forming": 1.65}, "bader_charge_of_the_gas's_atoms_at_its_end_e": 0.3, "barrier_eV": {"r²SCAN+rVV10": 1.08, "rev-vdW-DF2": 1.01, "optB88-vdW": 1.07, "HSE06-D3(BJ)": 1.18, "spread": "0.17 eV (16%)"}, "top_eV": {"r²SCAN+rVV10": 0.7, "rev-vdW-DF2": 0.69, "optB88-vdW": 0.76, "HSE06-D3(BJ)": 0.79, "spread": "0.10 eV (14%)"}, "reaction_energy_eV": {"r²SCAN+rVV10": 0.19, "rev-vdW-DF2": 0.22, "optB88-vdW": 0.27, "HSE06-D3(BJ)": 0.2, "spread": "0.08 eV (42%)"}, "vibrations": "calculated", "notes_on_the_results": {"doubts": ["By r²SCAN+rVV10 at 250 °C its product mostly falls back, so its rate rests on the assumed further step, and would be higher if that is quicker.", "Its path passes through a reacted state 0.6 eV below its product in r²SCAN+rVV10, in which the new bonds aren't yet those of the equation. The reaction may stop there, and that earlier step has no rate of its own here.", "A path with a saddle 0.23 eV lower was passed over, for its poorer product or its other stages."]}}, "log10_rate_of_the_fastest_reaction_per_site_per_second": {"r²SCAN+rVV10": [-13.9, -13.1, -12.6], "rev-vdW-DF2": [-14.4, -13.5], "optB88-vdW": [-14.9, -14.0, -13.3], "HSE06-D3(BJ)": [-14.1, -13.3, -12.8]}, "other_reactions": [{"equation": "Ru(C₅H₅)* + H₂ → RuH* + CpH", "doubts": ["Some of these results are doubtful; see the notes after them."], "r²SCAN+rVV10": {"top_eV": 0.95, "reaction_energy_with_the_by_product_in_the_gas_eV": 3.05}, "notes_on_the_results": {"doubts": ["Its saddle is that of one stage of the reaction, and wasn't joined to the reactants and the product, so a higher one may lie on the way."]}}], "notes_on_the_results": {"doubts": ["The face has rearranged under the bound molecule, in that 1 of its Ru–O bonds parted. The binding includes that, and no barrier to it was searched for."]}}}, "comparison": {"about": "These are calculated steps on ideal slabs, and no forecast of whether or where a film grows, even where the methods agree. A rule that we built on such steps called 22 of 50 published cases of selective deposition rightly (44%), where always saying “no selectivity” gets 25. What follows comes from the same states as the rates above. The precursor's uptake is how often an empty site gains it for at least a second. Where the bound molecule stays that long, every collision is assumed to count, less any that a calculated saddle before that state turns back. Otherwise it's the collisions times the chance of its likeliest reaction that leaves its central atom there. It has a range where a product can fall back or carry that atom off, or where the whole molecule, if it ignored its neighbours, would fill most sites but leaves within a second, as the further step that uses that state up takes a second or no time. Where r²SCAN+rVV10 has a by-product leave within that second, its calculated exit is the further step, and gives no range.", "log10_of_the_precursor's_uptake_on_Ru(0001)_over_that_on_TiO₂": {"r²SCAN+rVV10": [12.3, 10.9, 9.9], "rev-vdW-DF2": [13.2, 11.6, 10.5], "optB88-vdW": ["0.0 to 9.2", 8.3, 7.7], "spread": [13.2, 3.3, 2.8]}, "at_250_C": "By r²SCAN+rVV10, on Ru(0001) the precursor binds by 2.7 eV and stays, and is assumed to be taken up at every collision, which is an upper limit, as any barrier on its way in is left out. On Ru(0001) its bound state already has a bond far longer than in the gas, and so is partly reacted. On TiO₂ the precursor is taken up by reacting (O–H* + RuCp₂ → O–Ru(C₅H₅)* + CpH), at about 10^-7 s⁻¹. Its calculated uptake is at least tenfold faster on Ru(0001) by all 3 methods."}}